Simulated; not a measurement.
{"formula": "CaF2", "space_group": "Fm-3m", "property": "the electronic and static permittivities, Born charges and optical vibrations at Γ", "method": {"name": "the dielectric response, starting from the crystal as relaxed in r²SCAN+D4", "program": "our DFT code", "run_in": "r²SCAN+D4", "as_run": ["Our DFT code calculated the response to a field by perturbation theory in r²SCAN, and the vibrations at Γ from displacements in r²SCAN+D4, for the relaxed crystal."], "by_quantity": ["birefringence: r²SCAN, of the electrons alone, at long wavelengths; in size", "electronic permittivity: r²SCAN", "refractive index: r²SCAN, of the electrons alone, at long wavelengths"], "in_general": "Perturbation theory gives the electronic permittivity and, except in most magnets, the Born charges. Where it can't take the ground state's functional, another stands in. Harmonic vibrations give the ions' part. Against measurements, r²SCAN's electronic permittivity was typically 5% off (HSE06's 2%), at worst 31% high or 66% low, and the top frequency 3%. Across 120 crystals, r²SCAN's static permittivity was typically 4% off below 20, and 21% above. Our DFT code gives the electrons' response and force constants. A repeat uses VASP. Our own scripts take slopes where runs give only forces or Berry phases, impose symmetry and sum rules, find the modes, and apply Gonze and Lee's formulas."}, "notes": ["Our DFT code calculated the response to a field by perturbation theory in r²SCAN, and the vibrations at Γ from displacements in r²SCAN+D4, for the relaxed crystal."], "structure": {"cell": {"a": 5.429}, "sites": [["Ca", "4a", 0, 0, 0], ["F", "8c", 0.25, 0.25, 0.25]], "relaxed_in": "r²SCAN+D4", "starting_structure": "a measured one from the Crystallography Open Database"}, "values": {"electronic_permittivity": "2.2 (in r²SCAN)", "static_permittivity": 7.1, "refractive_index": "1.482 (in r²SCAN)", "birefringence": "0 (in r²SCAN)", "lowest_optical_vibration_at_Γ_in_cm⁻¹": 266, "highest_vibration_at_Γ_without_the_longitudinal_shift_in_cm⁻¹": 331, "highest_vibration_at_Γ_with_the_longitudinal_shift_in_cm⁻¹": 478}, "notes_on_the_results": {"notes": ["Electronic permittivity ε∞, with the ions held: 2.20. Well below the gap and above the vibrations, the mean gives a refractive index of 1.482.", "Born charges in e, as means over directions: Ca +2.35, F −1.17.", "Static permittivity, with the ions free and the cell held: 7.11. The ions' part comes from the vibration at 266 cm⁻¹, whose kinetic energy is 51% F and 49% Ca.", "Optical vibrations at Γ, without the longitudinal shift, in cm⁻¹: 266* (×3), 331 (×3). Those marked * are infrared-active. The lowest one's kinetic energy is 51% F and 49% Ca, and the highest one's 100% F. With the field that a long polar wave brings, the highest frequency in any direction is 478 cm⁻¹, and that vibration's kinetic energy is 51% F and 49% Ca."]}, "run_times": {"this_calculation": ["Our DFT code, r²SCAN+D4 finite-difference Γ-point phonons with their ground state (3 atoms, 6×6×6 k-mesh): 7 s on 4 vCPUs (Intel Xeon).", "Our DFT code, r²SCAN DFPT permittivity and Born charges with their ground state (3 atoms, 6×6×6 k-mesh): 6 s on 4 vCPUs (Intel Xeon).", "Together these used 52 vCPU-seconds."]}}